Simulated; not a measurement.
{"formula": "CaCu", "space_group": "P2_1/m", "property": "surface energy and work function", "of": {"face": "(1 0 0)", "terminations": ["CaCu, with CaCu at 1.06 Å beneath it as cut", "Ca, with Cu at 0.27 Å and Ca at 1.19 Å beneath it as cut"]}, "method": {"name": "r²SCAN on a slab", "program": "dft", "known_error": "In our r²SCAN tests, work functions were 0.2 eV too low on average and up to 0.7 (37 faces of 16 crystals), and five elements' mean surface energies within 21% of measurement; compounds' are untested."}, "notes": ["The surface stress is rough: in our test on one face of a metal, it went from 0.8 to 1.9 N/m with the mesh and the thickness.", "The cut isn't flat, but goes round some atoms.", "The cut breaks 19.5 Ca–Ca (3.74 to 3.77 Å) and 17.0 Ca–Cu (2.98 to 3.24 Å) bonds per nm², for the two new faces together.", "The slab's two sides differ, so its energy and stress are their means, and any pair of numbers is in the order of the terminations.", "The slab is bare and stoichiometric. A learned potential (PET-OMat) chose its cut and starting positions, from which r²SCAN relaxed it, with its middle held. A reconstruction may have been missed, and no other thickness was tried."], "values": {"mean_surface_energy_J_per_m2": 0.64, "work_function_eV": [2.71, 2.7], "mean_tensile_surface_stress_averaged_over_directions_N_per_m": 0.5, "outer_atoms_move_out_from_slab_middle_A": [{"Cu": -0.23, "Ca": -0.06}, {"Ca": -0.08}]}, "structure": {"cell": {"a": 5.758, "b": 4.228, "c": 19.425, "beta": 94.47}, "sites": [["Ca", "2e", 0.0505, 0.25, 0.1716], ["Ca", "2e", 0.4347, 0.25, 0.7718], ["Ca", "2e", 0.6418, 0.25, 0.5719], ["Ca", "2e", 0.7399, 0.25, 0.972], ["Ca", "2e", 0.8498, 0.25, 0.3714], ["Cu", "2e", 0.1027, 0.25, 0.5115], ["Cu", "2e", 0.2481, 0.25, 0.9114], ["Cu", "2e", 0.3104, 0.25, 0.3113], ["Cu", "2e", 0.5574, 0.25, 0.1113], ["Cu", "2e", 0.8956, 0.25, 0.7115]], "relaxed_in": "r²SCAN", "starting_structure": "a calculated one from the Materials Project", "slab": {"atoms": 40, "thickness_A": 11.5, "surface_cell": {"a": 4.23, "b": 19.42, "gamma": 90.0}}}, "ground_state": {"method": "r²SCAN", "program": "dft", "energy_above_hull_meV_per_atom": 0, "magnetic_order": "none"}, "run_times": {"this_property": ["The learned potential PET-OMat, first guess at the structure, which DFT may not use (20 atoms): 12 s on 4 vCPUs (AMD EPYC).", "The learned potential PET-OMat, screening and relaxations of candidate slabs, 3 runs (at most 112 atoms): from 63 s (1 face) to 3.1 min (16 faces) on 16 vCPUs (AMD EPYC), summing to 5.5 min.", "r²SCAN relaxation in a fixed cell, 3 runs (cell with vacuum, 4 steps): from 28 s (20 atoms, 63 k-points) to 98 s (40 atoms, 18 k-points) on 16 vCPUs (AMD EPYC), summing to 3.0 min.", "r²SCAN single point, 6 runs: from 38 s (20 atoms, 130 k-points, cell with vacuum) to 94 s (40 atoms, 39 k-points, cell with vacuum) on 16 vCPUs (AMD EPYC), summing to 5.6 min.", "Together these used 3.8 vCPU-hours.", "These runs were for 3 cuts of its faces together."]}}